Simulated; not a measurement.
{"material": "amorphous As₁₉Si₁₈Se₄₅Te₁₈", "nominal_atomic_percent": {"As": 19.0, "Se": 45.0, "Si": 18.0, "Te": 18.0}, "how_its_cells_were_made": "A learned potential (a NEP) cooled 6 melts of about 100 atoms (starting temperature 1200 K) at 0.7 K/ps, under 0.3 GPa, and another, PET-MAD, annealed them. VASP, in r²SCAN+rVV10 without spin, then relaxed each glass's atoms and volume at 0 K. The melts were cooled under a load, which was chosen to bring six trial glasses near their measured densities. So fast a quench leaves more disorder than a real glass has, and the composition may really crystallise or unmix.", "cell": "Number 1 of 6. One cell's values scatter about the glass's.", "atoms_in_the_cell": {"As": 18, "Se": 44, "Si": 18, "Te": 18}, "structure": {"method": "A learned potential's quench, last relaxed in r²SCAN+rVV10 by our DFT code.", "cubic_cell_side_angstrom": 14.67, "positions_angstrom": {"As": [[7.36, 10.87, 3.86], [13.75, 4.75, 3.85], [14.28, 7.02, 0.05], [10.91, 9.27, 0.37], [5.65, 7.44, 4.65], [9.53, 8.6, 6.02], [5.8, 1.34, 3.67], [11.87, 7.76, 5.59], [12.58, 10.43, 8.02], [7.83, 6.87, 0.23], [5.92, 12.76, 2.97], [0.92, 4.8, 5.5], [11.33, 6.32, 2.08], [0.96, 5.94, 8.64], [12.46, 7.92, 7.98], [3.93, 7.19, 10.33], [5.35, 7.03, 0.78], [1.51, 6.89, 10.85]], "Se": [[4.19, 2.06, 9.55], [7.6, 10.11, 10.64], [13.69, 13.98, 7.25], [6.38, 14.63, 7.7], [9.08, 0.09, 2.3], [8.75, 10.05, 14.25], [5.78, 11.86, 0.72], [7.79, 6.87, 12.47], [12.97, 5.67, 11.13], [13.7, 2.29, 11.76], [2.52, 13.94, 6.91], [8.3, 4.53, 0.6], [9.13, 7.66, 8.21], [12.02, 0.84, 4.05], [12.05, 1.22, 0.21], [8.9, 2.1, 5.73], [9.3, 13.29, 5.71], [10.09, 2.88, 11.69], [11.5, 3.54, 8.56], [5.0, 8.5, 13.57], [3.55, 12.3, 12.63], [0.18, 10.66, 11.53], [7.29, 0.68, 11.35], [10.83, 8.86, 11.3], [11.28, 12.69, 12.7], [10.27, 11.19, 8.27], [2.93, 14.27, 0.93], [10.14, 8.36, 2.52], [3.41, 1.45, 4.01], [14.15, 4.61, 14.61], [1.62, 14.07, 10.36], [9.86, 0.28, 8.94], [2.0, 7.01, 14.37], [7.64, 3.37, 8.78], [0.72, 2.41, 8.37], [5.86, 9.18, 3.01], [0.13, 2.56, 6.05], [0.51, 11.0, 5.45], [0.45, 14.2, 3.67], [6.04, 1.44, 1.24], [2.24, 10.47, 1.02], [0.13, 13.79, 13.64], [12.14, 12.62, 1.48], [1.91, 4.63, 11.62]], "Si": [[0.65, 13.28, 5.78], [6.43, 1.49, 9.43], [0.91, 0.13, 8.28], [6.32, 3.69, 1.41], [2.69, 14.12, 3.2], [14.65, 12.94, 11.52], [14.44, 4.37, 12.32], [9.5, 9.48, 9.52], [8.73, 8.94, 12.26], [9.8, 0.46, 4.43], [2.8, 9.08, 13.96], [11.35, 0.03, 2.02], [12.6, 13.76, 14.21], [8.55, 0.28, 7.09], [12.06, 3.59, 10.77], [9.65, 2.51, 9.47], [2.41, 10.37, 12.03], [3.56, 12.17, 0.26]], "Te": [[3.49, 6.16, 7.91], [8.26, 6.6, 4.96], [3.81, 1.58, 12.04], [3.69, 12.0, 4.08], [4.47, 4.66, 14.66], [6.21, 2.71, 12.68], [12.64, 11.01, 5.42], [4.83, 8.97, 6.64], [6.25, 3.94, 3.89], [12.42, 13.48, 10.56], [13.93, 7.18, 2.78], [2.4, 4.7, 3.32], [0.36, 8.19, 7.49], [6.79, 10.91, 6.41], [2.53, 7.38, 3.63], [3.66, 9.79, 9.91], [11.19, 6.82, 14.12], [11.45, 5.19, 5.19]]}}, "density": {"method": "The volume that VASP's r²SCAN+rVV10 gave after the learned potential's quench.", "known_error": "It was about 4% under the measured density in 32 chalcogenide glasses and films.", "g_per_cm3": 4.01}, "thermal_conductivity": {"method": "Calculated by the harmonic theory of Allen and Feldman, in r²SCAN+rVV10 without spin, by our plane-wave PAW DFT code. That relaxed the cell's atoms again at its volume, to 0.003 eV/Å, and found its force constants by perturbation theory, at 300 eV and Γ. They were interpolated to 4×4×4 wavevectors, with the long-ranged forces of the Born charges. A mode's diffusivity sums its couplings to the others by the heat flux, and we gave that sum's delta function a Gaussian's standard deviation of 0.42 meV, which is four spacings of the lower half of the modes. The modes have Bose–Einstein statistics, and the structure is frozen at every temperature. Anharmonicity, the long free paths of sound waves, any electrons' heat and a film's interfaces are left out.", "known_error": "It usually reads low, and it failed its check on changes. For about 35 chalcogenide glasses and films at room temperature, it gave a median of about 0.75 of the measured value, and 0.6 to 1.15 for eight in ten. Most bulk selenides read about 0.7, as did Ge₂Sb₂Te₅, the best-measured film, while one laboratory's films and two Te-rich glasses mostly read high. It followed the changes among bulk Ge–Ga–Se glasses, but among like tellurides it did worse than assuming none. Other temperatures are unchecked, and many such glasses soften or crystallise below 600 K.", "at_300_k_w_per_m_k": 0.146, "along_x_y_and_z_at_300_k_w_per_m_k": [0.152, 0.108, 0.178], "by_temperature_w_per_m_k": {"100 K": 0.13, "150 K": 0.138, "200 K": 0.142, "250 K": 0.144, "300 K": 0.146, "400 K": 0.147, "500 K": 0.148, "600 K": 0.149}}, "dielectric_response": {"method": "Perturbation theory in r²SCAN+rVV10 by our DFT code, on one shifted k-point, with the ions' part from the harmonic modes at Γ. One soft mode can dominate that part in a cell.", "known_error": "These weren't checked against measurements, and defect levels in a quenched cell's gap can inflate them. In 99 chalcogenide cells the electronic constant was a median 6% above that of a method in VASP, and the static one 9%. In this cell, the program warned that the k-points may be too few for this response.", "electronic_dielectric_constant": 7.73, "static_dielectric_constant": 21.9, "mean_born_charges_e": {"As": 1.15, "Se": -1.2, "Si": 2.36, "Te": -0.59}}, "run_times": ["r²SCAN+rVV10 relaxation, perturbation theory with a field and Allen–Feldman sums in our DFT code (98 atoms): 1,195 s on 16 vCPUs (AMD EPYC)."]}